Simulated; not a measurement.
{"formula": "VPd4Pt3", "space_group": "Pmmn", "property": "a calculation that gave no result", "of": {"calculation": "a calculation of field gradients", "settings": {"element": "Pt", "spin_orbit": false}}, "method": {"name": "a calculation of field gradients, for the crystal as relaxed in r²SCAN", "program": "dft"}, "caution": "The crystal's structure or ground state is in some doubt; see the notes after the results.", "structure": {"origin_choice": 2, "cell": {"a": 3.885, "b": 7.819, "c": 7.787}, "sites": [["V", "2a", 0.25, 0.25, 0.1164], ["Pd", "2a", 0.25, 0.25, 0.6253], ["Pd", "2b", 0.25, 0.75, 0.6316], ["Pd", "4e", 0.25, 0.0013, 0.3707], ["Pt", "2b", 0.25, 0.75, 0.1181], ["Pt", "4e", 0.25, 0.5052, 0.877]], "relaxed_in": "r²SCAN", "starting_structure": "a calculated one from the Alexandria database"}, "ground_state": {"method": "r²SCAN", "program": "dft", "energy_above_hull_meV_per_atom": 18, "magnetic_order": "antiferromagnetic"}, "notes_on_the_results": {"notes": ["The electrons settled in another state when they were calculated again.", "The remaining notes are on the crystal's structure and ground state.", "The crystal lies 18 meV per atom above another structure of this formula, one from Alexandria in space group Immm.", "DFT often gives a metal weak moments that the real one lacks, so this one's may not be real."]}, "run_times": {"this_calculation": ["r²SCAN single point with electric field gradients, 3 runs (32 atoms, 240 k-points, spin-polarised, 800 eV cutoff): 5.1 to 18 min each on 32 vCPUs (Intel Xeon), summing to 31 min."]}}